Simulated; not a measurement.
{"formula": "Li2ZnSe2", "space_group": "P3m1", "property": "Bader charges", "method": {"name": "r²SCAN+rVV10, with Bader's analysis of the density", "program": "our DFT code", "known_error": "In our tests on over 100 crystals, our DFT code's and VASP's mean charges of an element differed by 0.01 e in the median, and by about 0.3 e at most, in perchlorates, where our DFT code's match a calculation with all the electrons."}, "notes": ["Sites are numbered by element in the order of the structure's list, and are given only where an element's atoms differ by 0.05 e or more.", "A Bader charge is not an oxidation state: in a salt it's usually smaller, and in an alloy it also counts how the atoms share the space.", "Our own script averages the atoms' charges, and gives any maximum of the density on a bond between two like atoms of a non-metal or metalloid to those atoms.", "The remaining notes are on the crystal's structure and ground state.", "The gap in r²SCAN+rVV10 is typically 20 to 30% too narrow, by our tests."], "values": {"mean_charges_e": {"Li": 0.89, "Zn": 0.76, "Se": -1.27}, "charges_of_unlike_sites_e": {"Se1": -1.07, "Se2": -1.46}, "mean_basin_volumes_Å3": {"Li": 3.7, "Zn": 14.8, "Se": 35.8}}, "structure": {"cell": {"a": 4.051, "c": 6.596}, "sites": [["Li", "1a", 0, 0, 0], ["Li", "1b", "1/3", "2/3", 0.3002], ["Zn", "1c", "2/3", "1/3", 0.7385], ["Se", "1a", 0, 0, 0.6034], ["Se", "1c", "2/3", "1/3", 0.112]], "relaxed_in": "r²SCAN+rVV10", "starting_structure": "a calculated one, made by putting other elements into a structure from the Materials Project or the Crystallography Open Database and relaxing it with the learned potential PET-OMat"}, "ground_state": {"method": "r²SCAN+rVV10", "program": "our DFT code", "energy_above_hull_meV_per_atom": 35, "magnetic_order": "none"}, "run_times": {"this_property": ["Our DFT code, r²SCAN+rVV10 single point with Bader charges (5 atoms, 450 k-points): 17 s on 4 vCPUs (Intel Xeon)."]}}